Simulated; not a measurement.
{"formula": "LiMnFeO4", "space_group": "Imma", "property": "lattice thermal conductivity", "of": {"temperature_K": 600}, "method": {"name": "the phonons' Boltzmann equation with three-phonon, four-phonon and isotope scattering but none by spins, and wave-like tunnelling between branches, on forces from r²SCAN+U", "program": "The DFT code, phono3py 4.13 and FourPhonon 1.3, with our own scripts for the force constants", "known_error": "In our test of r²SCAN near 300 K on 44 crystals that are bonded in three dimensions, it lay typically 13% above single crystals' measured values and 50% above polycrystals', and one in ten was off by a factor of 2. None of those was a metal or a magnet, or held hydrogen."}, "notes": ["The crystal is taken as perfectly ordered, and any mixing of its elements on one kind of site, as in a solid solution, would usually lower the conductivity, and greatly if their masses differ widely.", "The conductivity is a mean over directions, for the perfect lattice as it is at 0 K, whether or not that survives to this temperature.", "The force constants were fitted to the forces in 100 randomly displaced supercells, with Born charges found by perturbation theory with PBEsol+U, on the crystal as relaxed in that, with a U of 3.5 eV on Fe and 3.9 eV on Mn.", "The forces are those of the ferrimagnetic state that was calculated, at 0 K. Heat that the spins carry is left out, and so is their scattering of phonons. That scattering would lower the lattice's part, above all where the spins are disordered. In our test at 300 K, MnF₂, MnO and MnTe, and NiO and Fe₂O₃ with a U, came out at 0.7 to 1.4 times their measured conductivities, but Cr₂O₃ at 3.4 times.", "The strongest bonds set the cubic forces' share, which says little of a loosely held atom.", "The carriers' medians are weighted by the heat that each mode carries, and that of the free path needn't be the product of the other two. These medians follow whichever modes still carry the heat, so more scattering can raise them.", "Branches are counted from the lowest at each wavevector.", "The phonons' mesh has 630 wavevectors, and a listed mode's share of the heat is that of all its equivalent wavevectors together. The modes nearest Γ also stand for the longer waves that the mesh misses, so their shares, and those of the lowest frequencies, depend on the mesh.", "Tunnelling between branches is in the conductivity, and is left out of the shares of the heat and of the medians.", "An element's sites are numbered in the order in which the structure lists them.", "The heat capacity and the diffusivity too are the vibrations' alone.", "Wavevectors q are in the reciprocal axes of the conventional cell.", "The remaining notes are on the crystal's structure and ground state.", "In our tests on oxides, the gap in r²SCAN with a U missed measured ones by 0.5 eV on average, and was about as often too wide as too narrow.", "r²SCAN+U can choose the wrong magnetic order, or give one to a crystal that really has none."], "structure": {"cell": {"a": 5.757, "b": 5.905, "c": 8.33}, "sites": [["Li", "4e", 0, 0.25, 0.6148], ["Mn", "4c", 0.25, 0.25, 0.25], ["Fe", "4a", 0, 0, 0], ["O", "8h", 0, 0.0335, 0.2451], ["O", "8i", 0.2334, 0.25, 0.0223]], "relaxed_in": "r²SCAN+U (U = 1.7 eV on Mn and 2.5 eV on Fe)", "starting_structure": "a calculated one from the Materials Project"}, "values": {"conductivity_W_per_m_K": 8.5, "conductivity_by_axis_W_per_m_K": {"a": 9.7, "b": 7.5, "c": 8.2}, "isotopically_pure_conductivity_W_per_m_K": 8.5, "conductivity_in_100_nm_grains_W_per_m_K": 5.7, "conductivity_by_axis_within_one_100_nm_grain_W_per_m_K": {"a": 6.6, "b": 5.2, "c": 5.3}, "frequency_below_which_heat_is_carried_in_100_nm_grains_cm-1": {"50%": 102, "90%": 269}, "percent_of_heat_by_the_lowest_three_branches_in_100_nm_grains": 77, "lattice_thermal_diffusivity_mm2_per_s": 2.2, "isochoric_heat_capacity_MJ_per_m3_K": 3.76, "heat_carriers": {"median_free_path_nm": 39, "median_speed_km_per_s": 3.9, "median_lifetime_ps": 8.9, "percent_of_heat_capacity_that_carries_half_the_heat": 0.6}, "frequency_below_which_heat_is_carried_cm-1": {"50%": 77, "90%": 189}, "percent_of_heat_by_frequency_cm-1": {"0 to 50": 25, "50 to 100": 39, "100 to 150": 21, "150 to 200": 6, "200 to 250": 2, "250 to 300": 1, "300 to 350": 1, "over 350": 5}, "percent_of_heat_by_branch": {"1": 28, "2": 36, "3": 21, "4": 3, "5": 3, "6": 1, "7 to 42": 9}, "modes_that_carry_the_most_heat": [{"branch": 2, "at": "q = (1/9, 0, 0)", "equivalent_wavevectors": 2, "frequency_cm-1": 30, "speed_km_per_s": 4.6, "lifetime_ps": 76, "percent_of_heat": 2.8}, {"branch": 2, "at": "q = (0, 0, 1/5)", "equivalent_wavevectors": 2, "frequency_cm-1": 37, "speed_km_per_s": 4.5, "lifetime_ps": 56, "percent_of_heat": 2.8}, {"branch": 3, "at": "q = (1/9, 0, 0)", "equivalent_wavevectors": 2, "frequency_cm-1": 51, "speed_km_per_s": 7.7, "lifetime_ps": 24, "percent_of_heat": 2.5}, {"branch": 3, "at": "q = (1/9, 0, 1/5)", "equivalent_wavevectors": 4, "frequency_cm-1": 78, "speed_km_per_s": 7.4, "lifetime_ps": 12, "percent_of_heat": 2.4}, {"branch": 1, "at": "q = (1/9, 0, 0)", "equivalent_wavevectors": 2, "frequency_cm-1": 22, "speed_km_per_s": 3.5, "lifetime_ps": 110, "percent_of_heat": 2.4}, {"branch": 2, "at": "q = (1/9, 1/7, 1/5)", "equivalent_wavevectors": 8, "frequency_cm-1": 60, "speed_km_per_s": 4.6, "lifetime_ps": 16, "percent_of_heat": 2.3}, {"branch": 3, "at": "q = (0, 0, 1/5)", "equivalent_wavevectors": 2, "frequency_cm-1": 56, "speed_km_per_s": 6.9, "lifetime_ps": 20, "percent_of_heat": 2.2}, {"branch": 3, "at": "q = (1/9, 1/7, 0)", "equivalent_wavevectors": 4, "frequency_cm-1": 70, "speed_km_per_s": 6.6, "lifetime_ps": 13, "percent_of_heat": 2.1}], "heat_capacity_weighted_anharmonic_linewidth_percent_of_frequency": 2.8, "cubic_forces_at_classical_thermal_displacements_percent_of_harmonic": 21, "four_phonon_percent_of_heat_carrying_phonons_scattering": 8, "tunnelling_percent_of_conductivity": 7}, "ground_state": {"method": "r²SCAN+U", "program": "dft", "energy_above_hull_meV_per_atom": 19, "magnetic_order": "ferrimagnetic"}, "notes_on_the_results": {"notes": ["The conductivity would be 9% higher without four-phonon scattering, and unchanged in the relaxation-time approximation.", "Our own correction for the longest sound waves, which phono3py's mesh samples poorly, gives 14% of the conductivity.", "The grains' walls are taken to scatter every phonon. The conductivity in grains includes 0.63 W/(m K) of tunnelling, which was calculated again with the walls' scattering added to the modes' widths. The values by axis within one grain include tunnelling.", "Tunnelling isn't calculated again for the mean values without four-phonon scattering and with one isotope of each element, but is held at 0.63 W/(m K).", "By the fitted force constants, the lowest optical mode at Γ is 132 cm⁻¹, with 77% of its kinetic energy on Fe and 15% on Mn; and the lowest mode of the waves that double the cell, at q = (0, 1/2, 1/2), is 91 cm⁻¹, moving the atoms mostly along a, with 35% of its kinetic energy on Fe, 33% on Mn and 30% on O (16% on O1 and 14% on O2). A mode can be low because its atoms are heavy, so these shares needn't show which atom is held most loosely.", "A separate calculation of its harmonic spectrum, by frozen waves, found no imaginary mode at its own wavevectors."]}, "run_times": {"this_property": ["Drawing of randomly displaced supercells: 2 s on 4 vCPUs (AMD EPYC).", "r²SCAN+U single point, 104 runs (spin-polarised): from 9 s (56 atoms, 2×2×2 k-mesh) to 2.2 min (70 atoms, 32 k-points) on 16 vCPUs, summing to 44 min.", "PBEsol+U single point, 3 runs (14 atoms, spin-polarised): from 12 s (4×4×4 k-mesh) to 36 s (384 k-points) on 4 vCPUs (Intel Xeon), summing to 79 s.", "PBEsol+U relaxation (14 atoms, 5×5×5 k-mesh, spin-polarised, 6 steps): 8 s on 16 vCPUs (Intel Xeon).", "PBEsol+U single point with band energies (14 atoms, 300 k-points, bands at 176 k-points, spin-polarised): 43 s on 16 vCPUs (Intel Xeon).", "PBEsol+U single point with band energies, 2 runs (14 atoms, 300 k-points, spin-polarised): 30 s (bands at 9 k-points) and 30 s (bands at 10 k-points) on 4 vCPUs (Intel Xeon).", "PBEsol+U DFPT permittivity and Born charges with their ground state (14 atoms, 5×5×5 k-mesh, further k-points of its own for the field's response, spin-polarised): 42 s on 16 vCPUs (Intel Xeon).", "phono3py and FourPhonon, phonon Boltzmann transport with three-phonon scattering and randomly sampled four-phonon processes, after a fit of force constants to given forces (14 atoms, 630 three-phonon q-points): 3.8 min on 16 vCPUs (Intel Xeon).", "Together these used 13 vCPU-hours."]}}